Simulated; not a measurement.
{"formula": "SbNSe", "space_group": "P2_1/c", "property": "orbital make-up of the electronic states", "method": {"name": "r²SCAN+rVV10, with Löwdin's projections of the states", "program": "our DFT code", "known_error": "In our tests on 61 crystals, our DFT code and VASP agreed within 0.05 eV on a centre and 1 point on a share nine times in ten, but another choice of orbitals often changes a share by 10 to 60% of itself, and typically moves a centre by 0.1 eV, or by 0.3 for an early metal's d and 0.7 for a metal's p."}, "notes": ["Our DFT code projects the states on free atoms' orbitals, made orthogonal by Löwdin's method, and our own script averages over energy, so counts and shares are approximate.", "A shell's centre is the mean energy of the middle 80% of its filled states, over all its element's atoms, and its marks are the means around their 10% and 90% points. Its count includes its share of the bonds, so a formally empty shell has one too.", "What a shell has below the lowest energy that is counted, as in the 2s bands of N, O and F, is left out, so its count can be short.", "Energies are from the valence-band top, and states are counted down to −12 eV, or −17 for Sb 5s. A shell may have gaps between its marks, so its centre is a mean and needn't be a level. Weight in a distant band can pull a mark far out, and the centre too.", "The shares of the highest filled and the lowest empty state are means over any states that are degenerate with them. Those within 0.3 eV can differ, since a flatter band nearby can outweigh that state.", "The rest of the states lies in shells that aren't named, such as most elements' outer s, or in no orbital, as between the atoms.", "These states are calculated without spin–orbit coupling, which would split Sb 5p and Se 4p.", "The remaining notes are on the crystal's structure and ground state.", "The gap in r²SCAN+rVV10 is typically 20 to 30% too narrow, by our tests.", "With spin–orbit coupling a gap in r²SCAN+rVV10 is usually too narrow, so it needn't be nearer the real one than the gap without."], "values": {"filled_shells": {"Sb 5s": {"electrons_per_atom": 1.8, "centre_eV": -8.52, "lower_mark_eV": -12.6, "upper_mark_eV": -2.8}, "Sb 5p": {"electrons_per_atom": 2.5, "centre_eV": -2.79, "lower_mark_eV": -5.1, "upper_mark_eV": -0.7}, "N 2p": {"electrons_per_atom": 3.0, "centre_eV": -7.04, "lower_mark_eV": -8.9, "upper_mark_eV": -5.9}, "Se 4p": {"electrons_per_atom": 4.4, "centre_eV": -2.52, "lower_mark_eV": -5.6, "upper_mark_eV": -0.9}}, "shares_within_0.3_eV_of_the_valence_band_top_percent": {"Se 4p": 46, "Sb 5p": 45, "Sb 5s": 6, "the rest": 2}, "shares_within_0.3_eV_of_the_conduction_band_bottom_percent": {"Sb 5p": 58, "Se 4p": 25, "N 2p": 4, "Sb 5s": 2, "the rest": 11}, "shares_of_the_highest_filled_state_percent": {"Sb 5p": 49, "Se 4p": 44, "Sb 5s": 4, "the rest": 3}, "shares_of_the_lowest_empty_state_percent": {"Sb 5p": 66, "Se 4p": 23, "N 2p": 1, "the rest": 10}}, "structure": {"cell": {"a": 8.818, "b": 5.057, "c": 8.945, "beta": 93.72}, "sites": [["Sb", "4e", 0.0904, 0.1725, 0.1017], ["N", "4e", 0.4762, -0.0183, 0.054], ["Se", "4e", 0.1656, 0.6867, 0.8058]], "relaxed_in": "r²SCAN+rVV10", "starting_structure": "a calculated one from the Alexandria database"}, "ground_state": {"method": "r²SCAN+rVV10", "program": "our DFT code", "energy_above_hull_meV_per_atom": 95, "magnetic_order": "none"}, "run_times": {"this_property": ["Our DFT code, r²SCAN+rVV10 single point with density of states (12 atoms, 45 k-points, 539-point k-mesh for the density of states): 34 s on 16 vCPUs (AMD EPYC)."]}}